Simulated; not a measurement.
{"formula": "Sc2ZrPd4Ge4", "space_group": "Immm", "property": "electric field gradients and quadrupole couplings", "method": {"name": "r²SCAN", "program": "our DFT code", "known_error": "In our tests on 74 crystals, 83 quadrupole couplings of various elements lay typically 10% from the measured ones, and within 25% four times in five, though small ones can be far off."}, "notes": ["The gradients are for atoms at rest. Vzz is the tensor's principal value of largest size. A coupling is the size of eQVzz/h, for the isotope's tabulated quadrupole moment Q (Stone, IAEA, INDC(NDS)-0833, 2021). A site's number counts its element's sites in the structure's order.", "The gradient at Pd is what is left of large parts that cancel. In our repeats of gradients over 0.3 × 10²¹ V/m² that passed our other checks, our DFT code's and VASP's sizes differed by over a quarter at 3 of 36 sites of Pd and 12 of 55 of Pt."], "caution": "Some of these results are doubtful; see the notes after them.", "values": {"sites": {"Sc": {"Vzz_1e21_V_per_m2": 0.62, "asymmetry": 0.54, "Vzz_axis": "along b", "isotope": "45Sc", "quadrupole_coupling_size_MHz": 3.31, "highest_NQR_line_MHz": 0.689}, "Zr": {"Vzz_1e21_V_per_m2": 1.82, "asymmetry": 0.79, "isotope": "91Zr", "quadrupole_coupling_size_MHz": 7.76, "highest_NQR_line_MHz": 2.13}, "Pd": {"Vzz_1e21_V_per_m2": -3.17, "asymmetry": 0.32, "isotope": "105Pd", "quadrupole_coupling_size_MHz": 50.5, "highest_NQR_line_MHz": 14.9}, "Ge1": {"Vzz_1e21_V_per_m2": 8.97, "asymmetry": 0.12, "isotope": "73Ge", "quadrupole_coupling_size_MHz": 42.5, "highest_NQR_line_MHz": 7.07}, "Ge2": {"Vzz_1e21_V_per_m2": -3.5, "asymmetry": 0.47, "isotope": "73Ge", "quadrupole_coupling_size_MHz": 16.6, "highest_NQR_line_MHz": 2.72}}}, "structure": {"cell": {"a": 4.003, "b": 6.941, "c": 13.458}, "sites": [["Sc", "4i", 0, 0, 0.3766], ["Zr", "2b", 0, 0.5, 0.5], ["Pd", "8l", 0, 0.2032, 0.1753], ["Ge", "4g", 0, 0.3059, 0], ["Ge", "4j", 0.5, 0, 0.2169]], "relaxed_in": "r²SCAN", "starting_structure": "a calculated one from the Open Quantum Materials Database"}, "ground_state": {"method": "r²SCAN", "program": "our DFT code", "energy_above_hull_meV_per_atom": 24, "magnetic_order": "none"}, "notes_on_the_results": {"notes": ["At Zr, Pd, Ge1 and Ge2, a coarser mesh of k-points may change the gradient by up to a quarter, or by 0.04 × 10²¹ V/m² where it is small."]}, "run_times": {"this_property": ["Our DFT code, r²SCAN single point with electric field gradients (11 atoms, 1,024 k-points): 14 s on 16 vCPUs (AMD EPYC).", "Our DFT code, r²SCAN single point with electric field gradients (11 atoms, 480 k-points): 31 s on 4 vCPUs (AMD EPYC).", "Together these used 5.8 vCPU-minutes."]}}